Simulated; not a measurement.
{"formula": "Ga2(TeO3)3·3H2O", "space_group": "R3c", "property": "band gap under pressure", "method": {"name": "r²SCAN, from cells of slightly less and more volume with the shape and atoms relaxed, at 0 K", "program": "dft", "known_error": "In our tests of r²SCAN on nine mostly stiff crystals without moments, the gap's dE/d ln V was on average 1.0 eV from the measured one and its dE/dP 7 meV per GPa, though a soft crystal's error per GPa can be many times that."}, "notes": ["The slopes leave out spin–orbit coupling, which can change them.", "The remaining notes are on the crystal's structure and ground state.", "The gap in r²SCAN is typically 20 to 30% too narrow, by our tests."], "structure": {"cell": {"a": 9.426, "c": 19.971}, "sites": [["Ga", "6a", 0, 0, 0], ["Ga", "6a", 0, 0, 0.2449], ["H", "18b", 0.038, 0.4534, 0.1151], ["H", "18b", 0.1034, 0.1854, 0.393], ["Te", "18b", 0.1488, 0.3882, 0.2865], ["O", "18b", 0.0433, 0.1819, 0.4337], ["O", "18b", 0.0364, 0.1915, 0.7992], ["O", "18b", 0.177, 0.4785, 0.7165], ["O", "18b", 0.1775, 0.4839, 0.8551]], "relaxed_in": "r²SCAN", "starting_structure": "a measured one from the Crystallography Open Database"}, "values": {"gap_slope_with_pressure_meV_per_GPa": -36.3, "gap_slope_with_log_volume_eV": 1.81, "least_direct_gap_slope_with_log_volume_eV": 1.74, "hydrostatic_bulk_modulus_GPa": 49.9}, "ground_state": {"method": "r²SCAN", "program": "dft", "energy_above_hull_meV_per_atom": 15, "band_gap_eV": 4.4, "band_gap_with_spin_orbit_eV": 4.36, "magnetic_order": "none"}, "notes_on_the_results": {"notes": ["With 2% less and more volume (steps of 0.02 in ln V), and the shape and atoms relaxed, the pressure changes by +1.05 and −0.94 GPa, which is a bulk modulus of 49.9 GPa. Each 1% of volume changes a by 0.32% and c by 0.35%.", "The r²SCAN gap changes by −37 meV when squeezed and by +35 meV when stretched, so dE/d ln V is 1.81 eV and dE/dP is −36.3 meV per GPa.", "The least direct gap changes by −36 meV when squeezed and by +33 meV when stretched, so its dE/d ln V is 1.74 eV and its dE/dP is −34.9 meV per GPa."]}, "run_times": {"this_property": ["r²SCAN relaxation in a fixed cell, 7 runs (46 atoms, 80 k-points): from 25 s (2 steps) to 65 s (7 steps) on 16 vCPUs (AMD EPYC), summing to 4.9 min.", "r²SCAN single point with band energies, 3 runs (46 atoms, 3×3×3 k-mesh): from 21 s (bands at 28 k-points) to 22 s (bands at 27 k-points) on 16 vCPUs (AMD EPYC), summing to 64 s.", "Together these used 96 vCPU-minutes."]}}